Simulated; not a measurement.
{"material": "amorphous SiO₂/largely crystalline HfO₂ with an oxide layer of 50% Mg and 50% Nb", "family": "dipole layers between amorphous silica and largely crystalline hafnia", "design": {"dopant": "Nb", "codopant": "Mg", "share": 50}, "added_cations_1e14_per_cm2": {"Mg": 3.63, "Nb": 3.63}, "method": "Learned potentials made this structure. NEP89 quenched the two films, and PET-MAD relaxed them, and then, with every mass set to 25 u, melted the middle of the stack at 5000 K, held it at 3200 K for 4.5 ps, cooled it to 1400 K in 9 ps and then to 100 K, and relaxed it. r²SCAN at 500 eV (PAW, Γ point, dipole correction) then relaxed it for up to 12 steps, towards 0.12 eV/Å. Atoms tagged 0 stayed where the potentials put them, and those tagged 2 moved as one body. The undoped stacks' and crystalline oxides' values were calculated beforehand in the DFT code, with the same PAW files. A threshold shift is the vacuum step of a blank, which is the same stack with a layer of HfO₂, less this stack's.", "check_against_measurements": "This method missed its check: for six elements, differences between mean shifts were 0.32 V off, where 0.25 was allowed and predicting no change gives 0.44. That supports a large change's direction, and not its size. The other quantities are unchecked. No measured shift was compared for Nb.", "limits": "There is no silicon channel, gate metal or fixed charge, and the layer was put at the interface by hand. The potentials have no explicit long-range electrostatics. PET-MAD's energies favour large dipoles more than r²SCAN's do, so it probably exaggerates differences between layers. The slab's free faces can set its gap. The melt's height is fixed by an assumed volume for each oxide, which the added thickness mostly repeats.", "note": "This is one small glass. Its step scatters from glass to glass by 0.6 to 1.2 V, depending on the layer, so only the mean of many is a prediction. A state's shares are as the DFT code divides it among the atoms, and another division would give other shares.", "zero_of_the_shifts": "The blank only adds HfO₂ to HfO₂, which should shift nothing, yet its vacuum step lies 0.26 ± 0.05 V from that of the stack with no layer, for an unknown cause. So the zero of these shifts is unsure by about that much, and those from the blank were mostly more negative than the measured ones. This layer's mean shift is negative from the blank and positive from the stack with no layer, so the calculation doesn't show which way it moves a threshold.", "threshold_shift_of_all_cells_V": {"mean": -0.062, "standard_error": 0.082, "cells": 128, "mean_from_the_stack_with_no_layer": 0.203}, "r2SCAN": {"vacuum_step_hafnia_less_silica_eV": -0.79, "slab_gap_eV": 3.261, "highest_filled_state_shares": {"O": 0.95, "Si": 0.0, "Hf": 0.05, "Mg": 0.0, "Nb": 0.0}, "lowest_empty_state_shares": {"O": 0.34, "Si": 0.0, "Hf": 0.07, "Mg": 0.01, "Nb": 0.58}, "threshold_shift_V": 0.016, "largest_force_left_eV_per_angstrom": 0.088, "dopants": {"Mg": {"effective_coordination_number": 4.04, "oxygen_bond_angstrom": 2.04, "share_of_its_oxygens_on_Si": 0.25, "share_of_its_oxygens_on_Hf": 0.67}, "Nb": {"effective_coordination_number": 4.8, "oxygen_bond_angstrom": 1.929, "share_of_its_oxygens_on_Si": 0.15, "share_of_its_oxygens_on_Hf": 0.8}}, "Si_O_Si_bridges": 44, "oxygens_on_one_Si": 8, "O_O_bonds": 0}, "structure_from_the_learned_potentials": {"cell_angstrom": [10.5, 10.5, 29.0], "elements": "O O O O O O Si O O O O Si O Si O O O O O O Si Si O O O Si O O Si Si O O Si O O O Si Si O O O Si O Si O Si O O O O O Si Si Si O O Si Si O Si O Si O Si O O O Si O O O Si O O O Hf O O O Hf Hf Hf O O O Hf Hf O O O O O O O O O O O Hf O O Hf O Hf O Hf O O Hf Hf O O Hf O O Hf Hf Hf O O O O O Hf Hf Hf O O O O O O Hf O O O Hf Hf O O Hf Hf O O O Mg O O O O O O Nb Nb O Mg O Nb Mg Nb O Mg O O O O", "tags": "1000110101101101010001000110101111010011010010111001100011011011001000101211222212112122121222211111122121122121211221122221211112122112111222121111111111111111111111", "positions_angstrom": [[0.53, 5.428, 12.985], [0.661, 9.747, 8.179], [6.392, 0.08, 5.915], [7.056, 6.276, 7.804], [9.305, 1.482, 11.742], [6.652, 4.582, 9.878], [3.548, 4.322, 8.426], [2.21, 6.676, 18.18], [1.014, 5.761, 5.557], [1.675, 9.326, 10.639], [7.418, 8.37, 10.553], [2.032, 4.522, 5.855], [2.882, 7.181, 11.39], [6.456, 9.542, 9.943], [0.21, 8.219, 6.061], [8.605, 2.2, 9.458], [8.786, 9.761, 6.904], [3.659, 5.473, 9.524], [6.623, 9.384, 8.329], [3.448, 2.837, 9.074], [7.683, 5.137, 8.735], [4.626, 10.294, 12.051], [4.848, 4.446, 7.457], [6.923, 8.059, 5.979], [3.56, 4.6, 5.204], [10.266, 6.333, 9.53], [5.266, 6.123, 11.516], [0.083, 6.417, 7.968], [1.53, 10.337, 9.41], [8.781, 2.547, 7.929], [9.181, 10.131, 9.918], [0.659, 3.318, 11.408], [2.226, 8.534, 11.911], [10.118, 9.108, 16.88], [0.452, 0.403, 5.801], [2.84, 0.467, 14.886], [10.4, 6.648, 6.358], [6.131, 1.59, 6.482], [0.95, 5.569, 10.306], [9.21, 9.11, 12.312], [1.228, 3.154, 5.407], [1.192, 4.785, 11.697], [7.602, 1.926, 7.041], [0.953, 1.858, 6.368], [10.101, 7.765, 10.238], [5.069, 4.354, 5.85], [8.835, 5.682, 9.738], [4.998, 9.503, 10.657], [5.514, 3.703, 12.108], [2.431, 1.623, 6.977], [10.278, 2.245, 7.422], [0.385, 1.756, 11.405], [8.457, 0.978, 10.464], [3.51, 1.493, 8.169], [5.62, 2.829, 5.53], [5.017, 1.381, 7.635], [8.98, 8.759, 10.766], [6.422, 4.921, 11.502], [8.871, 6.285, 5.871], [3.758, 5.898, 11.064], [0.851, 1.202, 9.96], [7.275, 6.494, 6.213], [7.664, 5.298, 12.4], [10.195, 8.844, 13.554], [2.263, 4.556, 7.467], [8.531, 4.134, 7.797], [6.913, 0.527, 10.53], [10.399, 9.663, 6.734], [6.222, 5.468, 5.458], [3.064, 0.186, 8.978], [1.098, 8.225, 13.005], [7.186, 9.444, 6.794], [5.761, 6.305, 18.1], [4.047, 10.199, 23.784], [3.871, 9.097, 19.603], [7.765, 5.612, 18.316], [9.283, 2.552, 21.783], [7.543, 7.759, 23.739], [7.549, 10.202, 23.787], [5.794, 3.8, 23.367], [5.874, 2.58, 19.713], [7.546, 1.142, 22.262], [7.432, 6.701, 19.983], [5.432, 1.84, 17.889], [4.044, 2.506, 23.734], [4.395, 9.581, 14.862], [4.049, 6.386, 22.261], [9.296, 0.022, 21.973], [9.431, 7.64, 14.386], [4.043, 4.95, 23.792], [0.354, 1.795, 16.039], [2.289, 2.546, 21.781], [0.549, 4.946, 23.796], [9.291, 7.8, 21.781], [5.798, 0.023, 21.969], [9.289, 1.532, 18.021], [0.764, 6.511, 20.19], [7.093, 3.703, 16.754], [2.419, 2.501, 19.599], [7.55, 1.46, 20.168], [2.365, 1.115, 18.099], [5.798, 9.051, 23.359], [5.792, 2.55, 21.778], [4.392, 10.381, 18.067], [7.544, 4.951, 23.796], [9.173, 2.683, 19.677], [0.87, 9.347, 19.214], [0.539, 2.504, 23.737], [9.293, 3.801, 23.371], [5.705, 7.815, 19.637], [5.798, 5.27, 21.977], [7.403, 3.942, 19.505], [7.546, 6.39, 22.266], [3.396, 9.156, 16.813], [3.965, 5.526, 16.404], [2.3, 9.048, 23.359], [0.55, 6.384, 22.264], [3.965, 2.933, 12.983], [4.597, 7.674, 15.011], [2.305, 7.795, 21.774], [7.538, 2.508, 23.739], [4.053, 7.757, 23.732], [9.297, 5.274, 21.984], [0.47, 0.347, 18.045], [4.046, 1.137, 22.259], [2.194, 8.05, 19.725], [9.683, 6.565, 18.156], [2.076, 4.1, 18.201], [0.531, 1.455, 19.941], [0.554, 7.754, 23.731], [4.208, 3.792, 19.531], [2.297, 5.268, 21.974], [9.297, 9.053, 23.364], [0.399, 3.975, 20.093], [9.488, 4.151, 18.034], [0.547, 10.195, 23.79], [9.073, 2.934, 16.322], [3.833, 5.368, 18.348], [4.982, 2.73, 14.704], [2.294, 0.02, 21.97], [0.545, 1.136, 22.264], [2.295, 3.8, 23.367], [4.094, 1.318, 20.099], [5.798, 7.799, 21.774], [5.599, 10.198, 13.322], [2.872, 7.242, 16.232], [2.896, 4.673, 11.897], [0.047, 10.171, 14.388], [9.649, 4.32, 15.062], [7.794, 1.652, 15.398], [3.374, 9.384, 12.693], [6.063, 9.327, 18.474], [0.601, 5.27, 18.787], [1.289, 1.236, 14.471], [2.092, 3.077, 14.109], [5.734, 6.491, 16.041], [5.439, 0.229, 16.11], [6.127, 2.111, 16.031], [9.108, 5.594, 13.56], [9.75, 7.412, 16.364], [4.052, 1.303, 11.917], [1.06, 4.733, 14.771], [7.85, 6.656, 16.44], [0.899, 6.53, 15.888], [1.25, 1.063, 12.55], [4.031, 6.585, 20.086]]}, "structure_after_r2SCAN": {"cell_angstrom": [10.5, 10.5, 29.0], "elements": "O O O O O O Si O O O O Si O Si O O O O O O Si Si O O O Si O O Si Si O O Si O O O Si Si O O O Si O Si O Si O O O O O Si Si Si O O Si Si O Si O Si O Si O O O Si O O O Si O O O Hf O O O Hf Hf Hf O O O Hf Hf O O O O O O O O O O O Hf O O Hf O Hf O Hf O O Hf Hf O O Hf O O Hf Hf Hf O O O O O Hf Hf Hf O O O O O O Hf O O O Hf Hf O O Hf Hf O O O Mg O O O O O O Nb Nb O Mg O Nb Mg Nb O Mg O O O O", "tags": "1000110101101101010001000110101111010011010010111001100011011011001000101211222212112122121222211111122121122121211221122221211112122112111222121111111111111111111111", "positions_angstrom": [[0.598, 5.237, 13.024], [0.661, 9.747, 8.179], [6.392, 0.08, 5.915], [7.056, 6.276, 7.804], [9.317, 1.444, 11.763], [6.665, 4.536, 9.864], [3.548, 4.322, 8.426], [2.383, 6.231, 18.164], [1.014, 5.761, 5.557], [1.748, 9.216, 10.592], [7.452, 8.287, 10.522], [2.032, 4.522, 5.855], [2.912, 7.055, 11.384], [6.49, 9.474, 9.946], [0.21, 8.219, 6.061], [8.623, 2.118, 9.442], [8.786, 9.761, 6.904], [3.698, 5.447, 9.536], [6.623, 9.384, 8.329], [3.448, 2.837, 9.074], [7.683, 5.137, 8.735], [4.681, 10.092, 12.082], [4.848, 4.446, 7.457], [6.923, 8.059, 5.979], [3.56, 4.6, 5.204], [10.289, 6.274, 9.54], [5.311, 5.993, 11.574], [0.083, 6.417, 7.968], [1.552, 10.281, 9.416], [8.781, 2.547, 7.929], [9.233, 10.051, 10.009], [0.753, 3.18, 11.462], [2.242, 8.407, 11.874], [10.295, 8.701, 16.908], [0.452, 0.403, 5.801], [2.926, 0.099, 14.939], [10.4, 6.648, 6.358], [6.131, 1.59, 6.482], [0.935, 5.44, 10.313], [9.181, 8.939, 12.395], [1.228, 3.154, 5.407], [1.257, 4.663, 11.7], [7.602, 1.926, 7.041], [0.953, 1.858, 6.368], [10.147, 7.689, 10.29], [5.069, 4.354, 5.85], [8.835, 5.669, 9.737], [5.03, 9.387, 10.642], [5.581, 3.554, 12.1], [2.431, 1.623, 6.977], [10.278, 2.245, 7.422], [0.418, 1.636, 11.461], [8.49, 0.918, 10.479], [3.51, 1.493, 8.169], [5.62, 2.829, 5.53], [5.017, 1.381, 7.635], [9.002, 8.664, 10.823], [6.467, 4.793, 11.507], [8.871, 6.285, 5.871], [3.807, 5.782, 11.099], [0.863, 1.118, 10.0], [7.275, 6.494, 6.213], [7.729, 5.116, 12.399], [10.222, 8.621, 13.587], [2.263, 4.556, 7.467], [8.531, 4.134, 7.797], [6.951, 0.444, 10.557], [10.399, 9.663, 6.734], [6.222, 5.468, 5.458], [3.064, 0.186, 8.978], [1.098, 8.058, 12.929], [7.186, 9.444, 6.794], [5.935, 5.881, 18.089], [4.223, 9.716, 23.782], [4.061, 8.629, 19.604], [7.93, 5.166, 18.309], [9.459, 2.07, 21.78], [7.719, 7.276, 23.736], [7.725, 9.719, 23.785], [5.97, 3.317, 23.364], [6.06, 2.122, 19.715], [7.722, 0.659, 22.26], [7.609, 6.234, 19.982], [5.64, 1.366, 17.89], [4.22, 2.023, 23.732], [4.494, 9.214, 14.847], [4.225, 5.904, 22.259], [9.472, -0.46, 21.971], [9.545, 7.366, 14.415], [4.22, 4.467, 23.79], [0.553, 1.532, 16.069], [2.465, 2.063, 21.779], [0.725, 4.463, 23.794], [9.467, 7.317, 21.779], [5.974, -0.46, 21.967], [9.466, 1.092, 18.005], [0.938, 6.042, 20.183], [7.239, 3.255, 16.77], [2.598, 2.066, 19.591], [7.728, 0.998, 20.163], [2.539, 0.689, 18.102], [5.975, 8.568, 23.357], [5.968, 2.067, 21.776], [4.579, 9.926, 18.082], [7.72, 4.468, 23.794], [9.344, 2.215, 19.668], [1.094, 8.892, 19.226], [0.715, 2.021, 23.735], [9.469, 3.318, 23.369], [5.882, 7.358, 19.637], [5.974, 4.788, 21.975], [7.576, 3.483, 19.493], [7.722, 5.907, 22.264], [3.546, 8.737, 16.816], [4.143, 5.144, 16.381], [2.476, 8.565, 23.357], [0.726, 5.901, 22.262], [4.098, 2.738, 13.049], [4.736, 7.308, 14.968], [2.481, 7.312, 21.772], [7.715, 2.025, 23.737], [4.229, 7.274, 23.73], [9.473, 4.791, 21.982], [0.66, -0.101, 18.086], [4.222, 0.654, 22.257], [2.388, 7.574, 19.733], [9.846, 6.12, 18.142], [2.257, 3.662, 18.181], [0.694, 0.973, 19.947], [0.73, 7.272, 23.729], [4.389, 3.327, 19.486], [2.474, 4.785, 21.972], [9.473, 8.57, 23.362], [0.605, 3.488, 20.054], [9.651, 3.711, 18.033], [0.723, 9.712, 23.788], [9.214, 2.529, 16.316], [4.003, 4.922, 18.319], [5.164, 2.35, 14.693], [2.47, -0.463, 21.968], [0.721, 0.653, 22.262], [2.471, 3.317, 23.365], [4.272, 0.86, 20.091], [5.975, 7.316, 21.772], [5.676, 9.9, 13.314], [3.018, 6.838, 16.23], [2.949, 4.558, 11.898], [0.126, 9.914, 14.451], [9.744, 3.93, 15.038], [7.961, 1.222, 15.385], [3.403, 9.204, 12.69], [6.243, 8.861, 18.452], [0.772, 4.826, 18.771], [1.416, 0.938, 14.502], [2.252, 2.798, 14.132], [5.894, 6.139, 16.036], [5.587, -0.2, 16.093], [6.294, 1.664, 16.017], [9.174, 5.302, 13.595], [9.893, 7.026, 16.37], [4.131, 1.115, 11.996], [1.146, 4.401, 14.746], [8.009, 6.235, 16.421], [1.03, 6.142, 15.884], [1.242, 0.856, 12.58], [4.206, 6.112, 20.072]]}, "run_times": ["melt and quench of 2 cells with the learned potential PET-MAD, 64 runs (166 atoms): 3,460 to 5,289 s each on 4 vCPUs (AMD EPYC).", "r²SCAN relaxation, 128 runs (166 atoms): 103 to 1,461 s each on 16 vCPUs (AMD EPYC, Intel Xeon).", "HSE06 single point, 4 runs (166 atoms): 423 to 511 s each on 16 vCPUs (AMD EPYC)."]}